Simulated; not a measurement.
{"formula": "BaIr2Si2", "space_group": "I4/mmm", "property": "electric field gradients and quadrupole couplings", "method": {"name": "r²SCAN", "program": "dft", "known_error": "These runs use's own PAW data, which differ from the ground state's."}, "notes": ["The gradients are for atoms at rest. Vzz is the tensor's principal value of largest size. A coupling is the size of eQVzz/h, for the isotope's tabulated quadrupole moment Q (Stone, IAEA, INDC(NDS)-0833, 2021).", "Spin–orbit coupling is left out, which can move the gradients at and beside Ir. In our tests it moved some heavy elements' by next to nothing, and Bi's in Bi₂Se₃ by over half."], "caution": "Some of these results are doubtful; see the notes after them.", "values": {"sites": {"Ba": {"Vzz_1e21_V_per_m2": -11.9, "asymmetry": 0.0, "isotope": "137Ba", "quadrupole_coupling_size_MHz": 68.2, "highest_NQR_line_MHz": 34.1}, "Ir": {"Vzz_1e21_V_per_m2": 11.0, "asymmetry": 0.0, "Vzz_axis": "along c", "isotope": "191Ir", "quadrupole_coupling_size_MHz": 216, "highest_NQR_line_MHz": 108}, "Si": {"Vzz_1e21_V_per_m2": 1.64, "asymmetry": 0.0}}}, "structure": {"cell": {"a": 4.119, "c": 12.096}, "sites": [["Ba", "2a", 0, 0, 0], ["Ir", "4d", 0, 0.5, 0.25], ["Si", "4e", 0, 0, 0.3471]], "relaxed_in": "r²SCAN", "starting_structure": "a calculated one from the Open Quantum Materials Database"}, "ground_state": {"method": "r²SCAN", "program": "dft", "energy_above_hull_meV_per_atom": 57, "magnetic_order": "none"}, "notes_on_the_results": {"notes": ["By Löwdin's projections in the DFT code, Ir's d orbitals hold 8.11 electrons, and dxy + dx²−y² − (dxz + dyz)/2 − dz² is −0.24, with z along the axis of Vzz. These counts move charge from anions to cations, so they compare only between sites with like neighbours, and to about 0.03 electron. A positive imbalance makes Vzz more positive, but uneven p orbitals, which aren't counted, often outweigh it.", "The gradient at Ir is less sure than the known error says.", "At Ba and Si, a coarser mesh of k-points may change the gradient by up to a quarter, or by 0.04 × 10²¹ V/m² where it is small.", "The remaining notes are on the crystal's structure and ground state.", "The crystal lies 57 meV per atom above another structure of this formula, one from the Materials Project in space group P2_1/c."]}, "run_times": {"this_property": ["r²SCAN single point with electric field gradients (5 atoms, 4,000 k-points): 59 s on 4 vCPUs (Intel Xeon).", "r²SCAN single point with electric field gradients on a coarser k-mesh as a check (5 atoms, 1,944 k-points): 44 s on 4 vCPUs (Intel Xeon).", "r²SCAN single point (5 atoms, 864 k-points): 11 s on 4 vCPUs (Intel Xeon).", "Together these used 7.6 vCPU-minutes."]}}